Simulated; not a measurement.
{"formula": "Co4B6O13", "space_group": "I-43m", "property": "magnetic ordering temperature, exchange couplings and magnons", "method": {"name": "r²SCAN+U (U = 2.3 eV on Co) fit to collinear orders' energies, with a classical Monte Carlo", "program": "The DFT code and UppASD 6.0.2", "known_error": "On oxides and fluorides with a U it was mostly too low, and came within a quarter of the measured ordering temperature for 7 of 9 in our first test but only 1 of 11 in a second, where it gave 0.1 to 2 times the measured one, and it was far too high for a ferromagnetic iodide."}, "notes": ["These values belong to the calculated collinear order, which may well not be the real one, and another order would have others.", "The couplings are from the energies of collinear orders, with the relaxed crystal held. 13 runs were made, in cells of up to 46 atoms. The k-meshes have 27 to 64 points.", "The model leaves out anisotropy, which can hold a collinear order against a small gain.", "The Curie–Weiss temperature is much rougher than an ordering temperature, and can have the wrong sign where couplings compete.", "A coupling's neighbours are the number of such pairs that an atom of its first site has, on average.", "With the same couplings, quantum spins S would have mean-field and Curie–Weiss temperatures (S + 1)/S times as large as these classical ones.", "With a U the couplings and magnons may still be too strong. Classical spins order too low, which can hide that in the temperature.", "The remaining notes are on the crystal's structure and ground state.", "In our tests on oxides, the gap in r²SCAN with a U missed measured ones by 0.5 eV on average, and was about as often too wide as too narrow.", "r²SCAN+U can choose the wrong magnetic order, or give one to a crystal that really has none."], "caution": "Some of these results are doubtful; see the notes after them.", "values": {"neel_temperature_K": null, "mean_field_temperature_K": null, "curie_weiss_temperature_K": -74, "model_keeps_the_order": false, "magnon_bandwidth_meV": null, "mean_spins_with_what_they_induce_μB": {"Co": 3.0}, "chief_couplings": [{"pair": "Co–Co", "distance_Å": 3.25, "neighbours": 3, "spins": "67% opposed", "J_meV": -6.16}, {"pair": "Co–Co", "distance_Å": 4.26, "neighbours": 6, "spins": "67% opposed", "J_meV": -0.02}, {"pair": "Co–Co", "distance_Å": 5.68, "neighbours": 6, "spins": "67% opposed", "J_meV": -0.06}, {"pair": "Co–Co", "distance_Å": 6.48, "neighbours": 6, "spins": "parallel", "J_meV": -0.03}, {"pair": "Co–Co", "distance_Å": 7.25, "neighbours": 12, "spins": "67% opposed", "J_meV": 0.0}, {"pair": "Co–Co", "distance_Å": 7.34, "neighbours": 3, "spins": "67% opposed", "J_meV": -0.03}]}, "measured": ["Measurements find no magnetic order, down to 0.4 K, by heat capacity, on a single crystal (Hagiwara et al., arXiv:0907.1460, 2009).", "The measured Weiss temperature is −190 K, fitted above 100 K, from the magnetic susceptibility, on a single crystal (Hagiwara et al., arXiv:0907.1460, 2009).", "A measured Weiss temperature is the intercept of a fit, and depends on the range that is fitted and on the crystal field as well as on the exchange.", "Measured: Curie-Weiss temperature -190 K (fitted above 100 K, from the magnetic susceptibility, on a single crystal)."], "structure": {"cell": {"a": 7.488}, "sites": [["Co", "8c", 0.1536, 0.1536, 0.1536], ["B", "12d", 0.25, 0.5, 0], ["O", "2a", 0, 0, 0], ["O", "24g", 0.1408, 0.1408, 0.4171]], "relaxed_in": "r²SCAN+U (U = 2.3 eV on Co)", "starting_structure": "a measured one from the Crystallography Open Database"}, "ground_state": {"method": "r²SCAN+U", "program": "dft", "energy_above_hull_meV_per_atom": 0, "magnetic_order": "antiferromagnetic"}, "notes_on_the_results": {"notes": ["They are fitted to E = −Σ J e·e over pairs of unit vectors, so a positive J favours parallel spins. There are 7 couplings, out to 7.3 Å, which take in those of longer bonds. Of the couplings, 1 is too small to tell from none, and taken as none. The fit misses the energies by 0.01 meV per spin, where those energies span 13 meV per spin.", "All of one atom's couplings add up to: Co +6.17 meV. In such a sum each counts as positive where it favours this order. In the model, parallel spins lie 13 meV per spin above this order, with the structure held.", "Cooled in UppASD, the model ends in another collinear order, 0.14 meV per spin below this order. That gain is 4.2% of the cooled state's energy. In that state the Co–Co pairs at 4.26 Å that are opposed in this order have a mean cosine of +1.00, and the Co–Co pairs at 6.48 Å that are parallel in this order have a mean cosine of −1.00.", "In a classical Monte Carlo (UppASD) the cooled state orders at 1.2 K, against 25 K in mean field. Since that state isn't the collinear order that was calculated, neither of its temperatures is given as a value."]}, "run_times": {"this_property": ["r²SCAN+U single point, 5 runs (spin-polarised): from 16 s (23 atoms, 4×4×4 k-mesh) to 68 s (46 atoms, 3×3×3 k-mesh) on 4 vCPUs, summing to 3.2 min.", "r²SCAN+U single point, 8 runs (46 atoms, 32 k-points, spin-polarised): 33 s to 1.9 min each on 16 vCPUs, summing to 9.3 min.", "UppASD, classical Heisenberg Monte Carlo temperature scan with the model's ground state (4 spins and 72 couplings per cell, supercells of some thousands of spins): 20 s on 16 vCPUs (Intel Xeon).", "Together these used 2.8 vCPU-hours."]}}